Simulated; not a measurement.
{"formula": "BaH2", "space_group": "Pnma", "property": "relaxed structure and ground state", "method": {"name": "rev-vdW-DF2", "program": "VASP 6.6.1", "in_general": "The crystal is relaxed with density functional theory in VASP, a plane-wave PAW code, using rev-vdW-DF2, a nonlocal van der Waals functional, with spin. DFT starts from a learned potential's guess (PET-MAD or PET-OMat) where that lies near the starting structure, and from the starting structure too where the guess goes far. A few collinear magnetic orders are tried wherever a moment survives, and the relaxation keeps the starting symmetry unless such an order lowers it. All this is at 0 K, for perfectly ordered crystals, without zero-point energy, spin–orbit coupling or a Hubbard U. VASP gives the energies, forces and stresses, and our own optimiser moves the atoms and the cell, with the stress corrected for the finite cutoff."}, "values": {"volume_Å3_per_atom": 18.09, "density_g_per_cm3": 4.26, "formation_energy_eV_per_atom": -0.59, "band_gap_eV": 2.83, "least_direct_gap_eV": 3.37, "magnetic_order": "none"}, "structure": {"cell": {"a": 6.742, "b": 4.119, "c": 7.817}, "sites": [["Ba", "4c", 0.24, 0.25, 0.1134], ["H", "4c", 0.3542, 0.25, 0.4289], ["H", "4c", 0.4717, 0.25, 0.8186]], "relaxed_in": "rev-vdW-DF2", "starting_structure": "a measured one from the Crystallography Open Database", "before_relaxation": {"space_group": "Pnma", "cell": {"a": 6.792, "b": 4.168, "c": 7.858}, "sites": [["Ba", "4c", 0.2397, 0.25, 0.1114], ["H", "4c", 0.354, 0.25, 0.4135], ["H", "4c", 0.457, 0.25, 0.826]]}}, "measured": ["Measured at an unlisted temperature: a = 6.792 Å, b = 4.168 Å and c = 7.858 Å (Zeitschrift für Kristallographie 209, 458, 1994; COD 8103886). The relaxed volume is 2.4% smaller. In the measured cell, the relaxed fractional coordinates put every atom but H within 0.02 Å of its measured place, and every H within 0.13 Å. A measured place of H is often rough, above all where it was found with X-rays, which hardly see H and put it too near the atom that it is bonded to."], "notes_on_the_results": {"notes": ["Relaxed BaH₂: space group Pnma, 12 atoms in the primitive cell, 18.09 Å³ per atom, 4.26 g/cm³", "Neighbours: Ba has 9 H at 2.58 to 2.98 Å. H1 has 4 Ba (1 at 2.58, 2 at 2.59 and 1 at 2.62 Å). H2 has 5 Ba (1 at 2.78, 2 at 2.88 and 2 at 2.98 Å). The shortest Ba–Ba distance is 3.99 Å.", "Formation energy: −0.590 eV per atom, from bcc Ba (space group Im-3m) and H₂ molecules.", "Magnetism: no moments survive from a start with parallel spins.", "Band gap (rev-vdW-DF2): 2.83 eV, indirect, from a point near k = (0.3, 0, 0) to a point near k = (0.4, 0.33, 0). The least direct gap is 3.37 eV, at a point near k = (0.4, 0.33, 0). Here k is in the reciprocal axes of the conventional cell."]}, "run_times": {"this_calculation": ["VASP, rev-vdW-DF2 single point, 2 runs (12 atoms): 51 s (24 k-points, spin-polarised, light settings) and 55 s (90 k-points) on 16 vCPUs (AMD EPYC).", "The learned potential PET-OMat, finite-difference Hessian to precondition DFT's relaxation (12 atoms): 8 s on 4 vCPUs (Intel Xeon).", "VASP, rev-vdW-DF2 relaxation (12 atoms, 24 k-points, 3 steps): 72 s on 16 vCPUs (AMD EPYC).", "VASP, rev-vdW-DF2 single point with band energies (12 atoms, 54 k-points, bands at 136 k-points): 96 s on 16 vCPUs (AMD EPYC).", "Together these used 74 vCPU-minutes."]}}